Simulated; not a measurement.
{"formula": "HfRhCuIn", "space_group": "F-43m", "property": "orbital make-up of the electronic states", "method": {"name": "r²SCAN, with Löwdin's projections of the states", "program": "our DFT code", "known_error": "In our tests on 61 crystals, our DFT code and VASP agreed within 0.05 eV on a centre and 1 point on a share nine times in ten, but another choice of orbitals often changes a share by 10 to 60% of itself, and typically moves a centre by 0.1 eV, or by 0.3 for an early metal's d and 0.7 for a metal's p."}, "notes": ["Our DFT code projects the states on free atoms' orbitals, made orthogonal by Löwdin's method, and our own script averages over energy, so counts and shares are approximate.", "A shell's centre is the mean energy of the middle 80% of its filled states, over all its element's atoms, and its marks are the means around their 10% and 90% points. Its count includes its share of the bonds, so a formally empty shell has one too.", "Energies are from the Fermi level, and states are counted down to −12 eV, or −17 for Hf 5d, In 5s and In 5p. A shell may have gaps between its marks, so its centre is a mean and needn't be a level. Weight in a distant band can pull a mark far out, and the centre too.", "Densities of states are of both spins, and are converged to about 5%, except beside narrow peaks and in dips. Those at the Fermi level are averaged over about 0.1 eV, so beside a steep edge they take in its tail.", "The rest of the states lies in shells that aren't named, such as most elements' outer s, or in no orbital, as between the atoms. Most metals' empty p shells aren't projected on, so their neighbours' counts and shares take in part of that weight.", "These states are calculated without spin–orbit coupling, which would split Hf 5d and In 5p."], "structure": {"cell": {"a": 6.415}, "sites": [["Hf", "4a", 0, 0, 0], ["Rh", "4c", 0.25, 0.25, 0.25], ["Cu", "4d", 0.75, 0.75, 0.75], ["In", "4b", 0.5, 0.5, 0.5]], "relaxed_in": "r²SCAN", "starting_structure": "a calculated one from the Open Quantum Materials Database"}, "values": {"filled_shells": {"Hf 5d": {"electrons_per_atom": 3.0, "centre_eV": -2.71, "lower_mark_eV": -5.8, "upper_mark_eV": -0.4}, "Rh 4d": {"electrons_per_atom": 8.4, "centre_eV": -2.68, "lower_mark_eV": -4.3, "upper_mark_eV": -1.2}, "Cu 3d": {"electrons_per_atom": 9.7, "centre_eV": -3.49, "lower_mark_eV": -4.2, "upper_mark_eV": -2.4}, "In 5s": {"electrons_per_atom": 1.1, "centre_eV": -6.74, "lower_mark_eV": -8.5, "upper_mark_eV": -2.4}, "In 5p": {"electrons_per_atom": 2.6, "centre_eV": -3.29, "lower_mark_eV": -5.9, "upper_mark_eV": -0.5}}, "states_at_the_fermi_level_per_eV_per_atom": 0.55, "mean_states_per_eV_per_atom_in_ranges_from_the_fermi_level": {"−1.5 to 0 eV": 0.54, "−0.3 to 0 eV": 0.56, "0 to 0.3 eV": 0.59, "0 to 1.5 eV": 0.32}, "shares_at_the_fermi_level_percent": {"Hf 5d": 44, "Rh 4d": 21, "In 5p": 18, "Cu 3d": 9, "In 5s": 1, "the rest": 7}, "states_at_the_fermi_level_per_eV_per_atom_of_its_element": {"Hf 5d": 0.96, "Rh 4d": 0.45, "Cu 3d": 0.2, "In 5s": 0.026, "In 5p": 0.39}}, "ground_state": {"method": "r²SCAN", "program": "our DFT code", "energy_above_hull_meV_per_atom": 47, "magnetic_order": "none"}, "notes_on_the_results": {"notes": ["Within 1.5 eV of the Fermi level the density of states, per eV and atom and averaged over about 0.1 eV, is highest (0.69) at −1.05 eV. It stays above half of that from −1.28 to +0.42 eV. Within 1.5 eV of the Fermi level it is lowest (0.15) at +0.70 eV."]}, "run_times": {"this_property": ["Our DFT code, r²SCAN single point with density of states (4 atoms, 10×10×10 k-mesh, 18×18×18 k-mesh for the density of states): 28 s on 4 vCPUs (AMD EPYC)."]}}